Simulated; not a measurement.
{"formula": "Li2CeI6", "space_group": "P-31m", "property": "band gap", "method": {"name": "HSE06, without phonons or spin–orbit coupling, but for the values that name the coupling", "program": "dft", "known_error": "In our three tests on gaps that end in an empty f level, HSE06 without spin–orbit coupling lay 0 to 1.1 eV above the measured optical gap."}, "notes": ["The change that spin–orbit coupling makes to the gap is from HSE06 made self-consistent with it.", "The remaining notes are on the crystal's structure and ground state.", "r²SCAN leaves the 4f electron of trivalent Ce at the Fermi level, which can make an insulator a metal. A partly filled 4f shell has several states in r²SCAN, and a calculation can end in one that is up to 0.1 eV per atom above the lowest."], "caution": "The crystal's structure or ground state is in some doubt; see the notes after the results.", "structure": {"cell": {"a": 7.361, "c": 6.9}, "sites": [["Li", "2c", "1/3", "2/3", 0], ["Ce", "1a", 0, 0, 0], ["I", "6k", 0.3364, 0, 0.2506]], "relaxed_in": "r²SCAN+rVV10", "starting_structure": "a calculated one, made by putting other elements into a structure from the Materials Project or the Crystallography Open Database and relaxing it with the learned potential PET-OMat"}, "values": {"band_gap_eV": 1.81, "gap_type": "indirect", "valence_top_at": "K", "conduction_bottom_at": "A", "least_direct_gap_eV": 1.89, "least_direct_gap_at": "K", "band_gap_with_spin_orbit_eV": 1.59, "least_direct_gap_with_spin_orbit_eV": 1.64}, "ground_state": {"method": "r²SCAN+rVV10", "program": "dft", "energy_above_hull_meV_per_atom": 16, "band_gap_eV": 0.95, "band_gap_with_spin_orbit_eV": 0.81, "magnetic_order": "none"}, "notes_on_the_results": {"notes": ["The remaining notes are on the crystal's structure and ground state.", "Its Ce comes out tetravalent, with no moment, which is doubtful in a compound without N, O, F or Cl: in our tests Ce was trivalent in all 30 such compounds that had a gap and a measured structure, though most of their formulas ask for that. So the real crystal, if it exists, may have moments on Ce, and then a narrower gap or none, whatever the method's usual error."]}, "run_times": {"this_property": ["HSE06 single point with band energies, 2 runs (9 atoms): 42 s (12 k-points, bands at 2 k-points) and 64 s (4×4×4 k-mesh, bands at 1 k-point) on 16 vCPUs (Intel Xeon).", "HSE06+SOC single point with band energies (9 atoms, 12 k-points, bands at 2 k-points): 3.0 min on 16 vCPUs (Intel Xeon).", "Together these used 76 vCPU-minutes."]}}